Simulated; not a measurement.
{"formula": "Pr2Ta2O7Cl2", "space_group": "C2/m", "property": "surface energy and band edges", "of": {"face": "(0 1 0)", "termination": "Pr2Ta2O7Cl2, with Pr2Ta2O7Cl2 at 1.97 Å beneath it as cut"}, "method": {"name": "r²SCAN on a slab, with HSE06 for the band edges that are marked so", "program": "our DFT code", "known_error": "In our tests on ten faces, ionisation energies were on average 0.4 eV off in HSE06 and 0.8 in r²SCAN, and up to 1.1 and 1.7 too low (MgO), and seven faces' affinities 0.3 and 0.4 eV off on average, and up to 0.9 and 1.2; the surface energy is untested."}, "notes": ["The band edges are the crystal's own, and leave out the face's states in the gap.", "The cut breaks 8.1 Pr–O (2.51 to 2.59 Å), 4.1 Pr–Cl (2.91 Å) and 4.1 Ta–O (1.98 Å) bonds per nm², for the two new faces together.", "The band edges leave out the 4f levels of Pr, which may really lie in the gap and set the ionisation energy or the affinity.", "The slab is bare and stoichiometric. A learned potential (PET-OMat) chose its cut and starting positions, from which r²SCAN relaxed it, with its middle held. A reconstruction may have been missed.", "The values leave out spin–orbit coupling.", "The remaining notes are on the crystal's structure and ground state.", "Pr is calculated as trivalent, with its 4f electrons held in the core, so their moment and levels are left out. Its PAW file is pslibrary's, regenerated with an added f projector that was set by agreement with VASP.", "Pr's filled 4f level can really lie above the anions' bands, and narrow the gap greatly.", "The gap in r²SCAN is usually too narrow, unless a real 4f level lies inside it.", "The ground state's values with spin–orbit coupling are our DFT code's without it, plus the changes that VASP finds in r²SCAN, since our DFT code can't add it with our PAW files that hold 4f electrons in the core."], "values": {"surface_energy_J_per_m2": 1.06, "ionisation_energy_eV": 6.57, "electron_affinity_eV": 2.92, "ionisation_energy_hse06_eV": 7.28, "electron_affinity_hse06_eV": 2.61, "gap_at_face_eV": 3.0, "filled_surface_states_above_valence_top_eV": 0.29, "empty_surface_states_below_conduction_bottom_eV": 0.35, "tensile_surface_stress_averaged_over_directions_N_per_m": 1.5, "outer_atoms_move_out_from_slab_middle_A": {"Pr": -0.1, "Ta": -0.13, "O": {"least": -0.08, "greatest": 0.28}, "Cl": 0.36}}, "structure": {"cell": {"a": 15.475, "b": 3.936, "c": 6.938, "beta": 113.48}, "sites": [["Pr", "4i", 0.3093, 0, 0.3353], ["Ta", "4i", 0.0342, 0, 0.2967], ["O", "2a", 0, 0, 0], ["O", "4i", 0.0802, 0, 0.6518], ["O", "4i", 0.1729, 0, 0.4278], ["O", "4i", 0.4565, 0, 0.6665], ["Cl", "4i", 0.3224, 0, 0.9326]], "relaxed_in": "r²SCAN", "starting_structure": "a calculated one from the Materials Project", "slab": {"atoms": 117, "thickness_A": 17.7, "surface_cell": {"a": 6.94, "b": 14.22, "gamma": 86.9}}}, "ground_state": {"method": "r²SCAN", "program": "our DFT code", "energy_above_hull_meV_per_atom": 0, "magnetic_order_without_4f_moments": "none"}, "run_times": {"this_property": ["The learned potential PET-OMat, first guess at the structure, which DFT may not use (13 atoms): 6 s on 4 vCPUs (Intel Xeon).", "The learned potential PET-OMat, screening and relaxations of candidate slabs, 3 runs (at most 128 atoms): from 49 s (1 face) to 7.9 min (14 faces) on 16 vCPUs, summing to 9.9 min.", "Our DFT code, r²SCAN relaxation in a fixed cell, 6 runs (cell with vacuum): from 23 s (39 atoms, 15 k-points, 4 steps) to 84 s (117 atoms, 6 k-points, 9 steps) on 16 vCPUs (Intel Xeon), summing to 5.9 min.", "Our DFT code, r²SCAN single point, 6 runs: from 12 s (13 atoms, 84 k-points) to 46 s (26 atoms, 18 k-points, cell with vacuum) on 4 vCPUs (Intel Xeon), summing to 2.7 min.", "Our DFT code, r²SCAN single point, 6 runs (cell with vacuum): from 17 s (78 atoms, 2 k-points) to 67 s (65 atoms, 12 k-points) on 16 vCPUs (Intel Xeon), summing to 3.8 min.", "Our DFT code, r²SCAN single point with band energies, 3 runs (cell with vacuum): from 42 s (39 atoms, 18 k-points, bands at 26 k-points) to 1.9 min (117 atoms, 6 k-points, bands at 17 k-points) on 16 vCPUs (Intel Xeon), summing to 3.9 min.", "Our DFT code, r²SCAN single point with band energies, 2 runs (13 atoms, 36 k-points, bands at 1 k-point): 8 to 9 s each on 4 vCPUs (Intel Xeon).", "Our DFT code, HSE06 single point with band energies (13 atoms, 36 k-points, bands at 2 k-points): 63 s on 16 vCPUs (Intel Xeon).", "Our DFT code, HSE06 single point, 3 runs (cell with vacuum): from 3.8 min (26 atoms, 8 k-points) to 42 min (78 atoms, 2 k-points) on 16 vCPUs (Intel Xeon), summing to 54 min.", "Together these used 21 vCPU-hours.", "These runs were for 3 cuts of its faces together."]}}